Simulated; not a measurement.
{"formula": "La2Rh4Sn3As", "space_group": "P-4m2", "property": "Mössbauer parameters", "of": {"nucleus": "119Sn"}, "method": {"name": "r²SCAN", "program": "dft", "known_error": "In our tests its isomer shifts missed 27 measured ones by 0.12 mm/s on average, and its splittings were typically a quarter off, and too large for tin(II)."}, "notes": ["The parameters are for atoms at rest. Velocities are for the γ ray of 23.87 keV. The splitting has the sign of eQVzz, for the excited level's tabulated quadrupole moment Q of −132 mb (Stone, IAEA, INDC(NDS)-0833, 2021). A site's number counts its element's sites in the structure's order.", "The isomer shift is against CaSnO₃ or SnO₂, from the density at the nucleus by a straight line that is fitted to the measured shifts of 27 sites. How well it ranks similar crystals hasn't been tested.", "Spin–orbit coupling is left out, which can move the gradients at and beside Sn. In our tests it moved some heavy elements' by next to nothing, and Bi's in Bi₂Se₃ by over half."], "structure": {"cell": {"a": 4.516, "c": 10.373}, "sites": [["La", "2g", 0, 0.5, 0.2587], ["Rh", "1a", 0, 0, 0], ["Rh", "1b", 0.5, 0.5, 0], ["Rh", "2g", 0, 0.5, 0.6165], ["Sn", "1c", 0.5, 0.5, 0.5], ["Sn", "2g", 0, 0.5, 0.8688], ["As", "1d", 0, 0, 0.5]], "relaxed_in": "r²SCAN", "starting_structure": "a calculated one from the Alexandria database"}, "values": {"sites": {"Sn1": {"isomer_shift_mm_per_s": 1.78, "quadrupole_splitting_mm_per_s": 1.2, "Vzz_1e21_V_per_m2": -14.5, "asymmetry": 0, "Vzz_axis": "along c"}, "Sn2": {"isomer_shift_mm_per_s": 1.68, "quadrupole_splitting_mm_per_s": 0.47, "Vzz_1e21_V_per_m2": -5.6, "asymmetry": 0.13, "Vzz_axis": "along c (towards a neighbouring Rh)"}}, "mean_isomer_shift_mm_per_s": 1.71}, "ground_state": {"method": "r²SCAN", "program": "dft", "energy_above_hull_meV_per_atom": 82, "magnetic_order": "none"}, "notes_on_the_results": {"notes": ["By Löwdin's projections, Sn1's valence shell holds 1.34 s and 2.65 p electrons, of which the p orbital along the axis of Vzz holds 1.03 electrons, and the two across it 0.81 each on average; Sn2's valence shell holds 1.35 s and 2.80 p electrons, of which the p orbital along the axis of Vzz holds 0.96 electrons, and the two across it 0.92 each on average. These counts move charge from anions to cations, so they compare only between sites with like neighbours, and to about 0.03 electron. In our tests such counts followed large changes of a gradient, but not always those of about 10%. In a few test crystals an s electron was worth about +3.6 mm/s of shift, and a p electron −0.4."]}, "run_times": {"this_property": ["r²SCAN single point with electric field gradients (10 atoms, 1,960 k-points): 32 s on 16 vCPUs (AMD EPYC).", "r²SCAN single point with electric field gradients (10 atoms, 864 k-points): 50 s on 4 vCPUs (AMD EPYC).", "r²SCAN single point (10 atoms, 432 k-points): 44 s on 4 vCPUs (AMD EPYC).", "Together these used 15 vCPU-minutes."]}}